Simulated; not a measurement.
{"formula": "K3LaY2Te6", "space_group": "C2/m", "property": "electric field gradients and quadrupole couplings", "method": {"name": "r²SCAN+rVV10", "program": "dft", "known_error": "In our tests on 74 crystals, 83 quadrupole couplings of various elements lay typically 10% from the measured ones, and within 25% four times in five, though small ones can be far off."}, "notes": ["The gradients are for atoms at rest. Vzz is the tensor's principal value of largest size. A coupling is the size of eQVzz/h, for the isotope's tabulated quadrupole moment Q (Stone, IAEA, INDC(NDS)-0833, 2021). A site's number counts its element's sites in the structure's order.", "Spin–orbit coupling is left out, which can move the gradients at and beside Te. In our tests it moved some heavy elements' by next to nothing, and Bi's in Bi₂Se₃ by over half.", "The remaining notes are on the crystal's structure and ground state.", "The gap in r²SCAN+rVV10 is typically 20 to 30% too narrow, by our tests.", "With spin–orbit coupling a gap in r²SCAN+rVV10 is usually too narrow, so it needn't be nearer the real one than the gap without."], "values": {"sites": {"K1": {"Vzz_1e21_V_per_m2": -0.94, "asymmetry": 0.15, "isotope": "39K", "quadrupole_coupling_size_MHz": 1.37, "highest_NQR_line_MHz": 0.687}, "K2": {"Vzz_1e21_V_per_m2": -0.82, "asymmetry": 0.25, "isotope": "39K", "quadrupole_coupling_size_MHz": 1.19, "highest_NQR_line_MHz": 0.601}, "La": {"Vzz_1e21_V_per_m2": 1.81, "asymmetry": 0.06, "Vzz_axis": "at 57° to its shortest bond (to Te)", "isotope": "139La", "quadrupole_coupling_size_MHz": 9.03, "highest_NQR_line_MHz": 1.93}, "Y": {"Vzz_1e21_V_per_m2": 0.083, "asymmetry": 0.61}, "Te1": {"Vzz_1e21_V_per_m2": -3.91, "asymmetry": 0.27}, "Te2": {"Vzz_1e21_V_per_m2": -3.81, "asymmetry": 0.26}}}, "structure": {"cell": {"a": 7.86, "b": 13.617, "c": 8.511, "beta": 107.97}, "sites": [["K", "2a", 0, 0, 0], ["K", "4g", 0, 0.3368, 0], ["La", "2d", 0, 0.5, 0.5], ["Y", "4h", 0, 0.1672, 0.5], ["Te", "4i", 0.2268, 0, 0.7138], ["Te", "8j", 0.244, 0.3279, 0.7151]], "relaxed_in": "r²SCAN+rVV10", "starting_structure": "a calculated one from the Alexandria database"}, "ground_state": {"method": "r²SCAN+rVV10", "program": "dft", "energy_above_hull_meV_per_atom": 4, "magnetic_order": "none"}, "run_times": {"this_property": ["r²SCAN+rVV10 single point with electric field gradients (12 atoms, 100 k-points): 15 s on 16 vCPUs (Intel Xeon)."]}}